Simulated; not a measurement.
{"formula": "Mn2WO5", "space_group": "C2/c", "property": "Bader charges", "method": {"name": "r²SCAN+U (U = 1.7 eV on Mn and 3 eV on W), with Bader's analysis of the density", "program": "our DFT code", "known_error": "In our tests on over 100 crystals, our DFT code's and VASP's mean charges of an element differed by 0.01 e in the median, and by about 0.3 e at most, in perchlorates, where our DFT code's match a calculation with all the electrons."}, "notes": ["A Bader charge is not an oxidation state: in a salt it's usually smaller, and in an alloy it also counts how the atoms share the space.", "Our own script averages the atoms' charges, and gives any maximum of the density on a bond between two like atoms of a non-metal or metalloid to those atoms.", "The values leave out spin–orbit coupling.", "The remaining notes are on the crystal's structure and ground state.", "In our tests on oxides of divalent Mn or Ni, the gap in r²SCAN with a U was mostly too narrow, by up to 1.8 eV.", "r²SCAN+U can choose the wrong magnetic order, or give one to a crystal that really has none."], "structure": {"cell": {"a": 10.829, "b": 5.187, "c": 7.274, "beta": 111.72}, "sites": [["Mn", "8f", 0.1435, 0.4982, 0.2555], ["W", "4a", 0, 0, 0], ["O", "4e", 0, 0.8436, 0.25], ["O", "8f", 0.0801, 0.3092, 0.4614], ["O", "8f", 0.1698, 0.1469, 0.1366]], "relaxed_in": "r²SCAN+U (U = 1.7 eV on Mn and 3 eV on W)", "starting_structure": "a calculated one from the Alexandria database"}, "values": {"mean_charges_e": {"Mn": 1.57, "W": 3.21, "O": -1.27}, "mean_basin_volumes_Å3": {"Mn": 10.4, "W": 8.5, "O": 13.1}}, "ground_state": {"method": "r²SCAN+U", "program": "our DFT code", "energy_above_hull_meV_per_atom": 50, "magnetic_order": "antiferromagnetic"}, "run_times": {"this_property": ["Our DFT code, r²SCAN+U single point with Bader charges (16 atoms, 200 k-points, spin-polarised): 49 s on 16 vCPUs (AMD EPYC)."]}}